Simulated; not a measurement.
{"formula": "BiCuO3", "space_group": "Pnma", "property": "refractive index and optical absorption", "method": {"name": "r²SCAN by independent particles, moved to HSE06's gap, without excitons, local fields, phonons or spin–orbit coupling", "program": "dft", "known_error": "In our tests on 54 crystals with direct gaps over 1.2 eV, it missed the refractive index measured below the gap by 3% on average, while Abbe numbers were about a quarter too high, and absorption near the edge was often only half the measured."}, "notes": ["If p, d or f levels of Bi form a band edge, spin–orbit coupling mixes them, which can brighten a weak or forbidden transition, though not one that parity forbids.", "The onsets share the error of HSE06's gap. In our tests on 80 compounds of Cu or Ag, HSE06 missed the measured gap by 0.35 eV on average, and was usually too narrow.", "Coordinates of k are in the reciprocal axes of the conventional cell.", "The remaining notes are on the crystal's structure and ground state.", "r²SCAN binds monovalent Cu in oxides too weakly against divalent Cu and the metal, by about 0.1 eV for each Cu atom in our test against measurement. So it makes Cu₂O unstable against CuO and Cu, though the real one is stable.", "The ground state's two gaps alone don't show whether spin–orbit coupling has inverted the bands.", "r²SCAN puts Cu's and Ag's filled d levels too high, so such a compound's gap is typically 0.8 to 1.5 eV too narrow, and can close."], "caution": "The crystal's structure or ground state is in some doubt; see the notes after the results.", "structure": {"cell": {"a": 8.892, "b": 6.124, "c": 5.299}, "sites": [["Bi", "4c", 0.1832, 0.25, 0.5123], ["Cu", "4a", 0, 0, 0], ["O", "4c", 0.4266, 0.25, 0.6507], ["O", "8d", 0.1701, 0.4963, 0.8163]], "relaxed_in": "r²SCAN", "starting_structure": "a calculated one from the Alexandria database"}, "values": {"refractive_index_at_long_wavelengths": 2.72, "electronic_permittivity": 7.4, "refractive_index_at_589_nm": 3.14, "refractive_index_at_589_nm_by_polarisation": {"along a": 3.37, "along b": 3.3, "along c": 2.72}, "birefringence_at_long_wavelengths": 0.3, "birefringence_at_589_nm": 0.647, "abbe_number": null, "onset_of_direct_absorption_at_1_per_μm_eV": 1.65, "onset_above_band_gap_eV": 0.06, "onset_of_direct_absorption_at_10_per_μm_eV": 1.7, "direct_absorption_at_589_nm_per_μm": 16, "efficiency_of_an_ideal_solar_cell_0.5_μm_thick_by_direct_absorption_percent": 28.5}, "ground_state": {"method": "r²SCAN", "program": "dft", "energy_above_hull_meV_per_atom": 28, "magnetic_order": "none"}, "notes_on_the_results": {"notes": ["Every transition is moved up by 0.77 eV, which makes the least direct gap 1.65 eV, as in HSE06. The band gap in HSE06 is 1.59 eV, and without phonons nothing is absorbed between the two.", "The transition across r²SCAN's least direct gap, at a point near k = (0.03, 0.15, 0.18), is weak: its Kane energy 2|p|²/m is 0.13 eV, as a mean over polarisations (0.00 along a, 0.22 along b and 0.18 along c). No transition at that point up to 3.0 eV higher has a mean Kane energy of 1 eV. But absorption is strong just above that gap, so the transition across the least direct gap doesn't describe the edge.", "The polarisations' onsets lie close together: their spread, from where one reaches 1 per μm to where all do, is 0.01 eV.", "Up to 9 eV, the mean ε₂, smoothed, has peaks of 6.0 at 2.5 eV, 6.6 at 3.6 eV, 6.6 at 5.8 eV and 7.2 at 6.9 eV.", "Light of 589 nm lies above the direct gap, so the index there is the real part of a complex one, which we haven't tested and which can change fast with the wavelength. The mean index doesn't rise from 656 nm to 486, where it is 3.11 and 2.79, so it has no Abbe number.", "Sunlight (AM1.5G) offers 25.7 mA/cm² above the band gap of 1.59 eV, of which a film 500 nm thick on a mirror, with no reflection at its front, absorbs 24.0 by direct transitions. With only the radiative loss of a perfect absorber with that gap, a film's efficiency would be 28.5%.", "The remaining notes are on the crystal's structure and ground state.", "The crystal's relaxation moved far from the starting structure."]}, "run_times": {"this_property": ["HSE06 single point with band energies (20 atoms, 75 k-points, bands at 3 k-points): 40 s on 16 vCPUs (AMD EPYC).", "r²SCAN single point with independent-particle optics, 2 runs (20 atoms, 120 k-points): 28 s (1 k-point for the optics, 27 empty bands) and 11 min (62 empty bands) on 4 vCPUs (AMD EPYC).", "Together these used 58 vCPU-minutes."]}}